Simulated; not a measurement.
{"formula": "CsAg3Se2", "space_group": "P-3m1", "property": "band gap", "method": {"name": "HSE06, without phonons or spin–orbit coupling, but for the values that name the coupling", "program": "dft", "known_error": "In our tests on 80 compounds of Cu or Ag, HSE06 missed the measured gap by 0.35 eV on average, and was usually too narrow."}, "notes": ["HSE06's band edges were sought on its k-mesh, at points where the ground state's bands lie at or near their edges, and where its own levels pointed to a narrower gap. So a place that symmetry doesn't fix is usually taken from those bands, and is only rough.", "Coordinates of k are in the reciprocal axes of the conventional cell."], "caution": "The crystal's structure or ground state is in some doubt; see the notes after the results.", "structure": {"cell": {"a": 5.94, "c": 6.162}, "sites": [["Cs", "1a", 0, 0, 0], ["Ag", "3f", 0.5, 0, 0.5], ["Se", "2d", "1/3", "2/3", 0.2053]], "relaxed_in": "r²SCAN+rVV10", "starting_structure": "a calculated one from the Open Quantum Materials Database"}, "values": {"band_gap_eV": 2.65, "gap_type": "indirect", "valence_top_at": "A", "conduction_bottom_at": "near k = (0, 0, 0.14)", "least_direct_gap_eV": 3.05, "least_direct_gap_at": "near k = (0, 0, 0.21)", "band_gap_with_spin_orbit_eV": 2.56}, "ground_state": {"method": "r²SCAN+rVV10", "program": "dft", "energy_above_hull_meV_per_atom": 56, "band_gap_eV": 2.05, "magnetic_order": "none"}, "notes_on_the_results": {"notes": ["The gap with spin–orbit coupling is HSE06's, less the 0.09 eV that the coupling takes from the gap in r²SCAN on this structure.", "The remaining notes are on the crystal's structure and ground state.", "The crystal lies 56 meV per atom above another structure of this formula, a measured one (COD 1509996) in space group C2/m."]}, "run_times": {"this_property": ["HSE06 single point with band energies (6 atoms, 4×4×4 k-mesh, bands at 3 k-points): 66 s on 16 vCPUs (Intel Xeon).", "r²SCAN single point, 2 runs (6 atoms): 7 s (4×4×4 k-mesh) and 11 s (288 k-points) on 4 vCPUs (Intel Xeon).", "r²SCAN single point with band energies, 3 runs (6 atoms, 4×4×4 k-mesh): from 4 s (bands at 6 k-points) to 10 s (bands at 21 k-points) on 4 vCPUs (Intel Xeon), summing to 22 s.", "r²SCAN+SOC single point with band energies (6 atoms, 4×4×4 k-mesh, with a search for the band edges over many further k-points): 10 s on 16 vCPUs (Intel Xeon).", "Together these used 23 vCPU-minutes.", "Of these, the runs added for a study of the band edges with spin–orbit coupling (methods run: r²SCAN, r²SCAN+SOC) used 5.3 vCPU-minutes.", "A calculation may also rest on runs that weren't added for it."]}}